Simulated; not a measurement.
{"formula": "AgBiO2", "space_group": "C2/m", "property": "Bader charges", "method": {"name": "r²SCAN, with Bader's analysis of the density", "program": "our DFT code", "known_error": "In our tests on over 100 crystals, our DFT code's and VASP's mean charges of an element differed by 0.01 e in the median, and by about 0.3 e at most, in perchlorates, where our DFT code's match a calculation with all the electrons."}, "notes": ["A Bader charge is not an oxidation state: in a salt it's usually smaller, and in an alloy it also counts how the atoms share the space.", "Our own script averages the atoms' charges, and gives any maximum of the density on a bond between two like atoms of a non-metal or metalloid to those atoms.", "The values leave out spin–orbit coupling.", "The remaining notes are on the crystal's structure and ground state.", "r²SCAN puts Cu's and Ag's filled d levels too high, so such a compound's gap is typically 0.8 to 1.5 eV too narrow, and can close.", "With spin–orbit coupling a gap in r²SCAN is usually too narrow, so it needn't be nearer the real one than the gap without."], "caution": "The crystal's structure or ground state is in some doubt; see the notes after the results.", "values": {"mean_charges_e": {"Ag": 0.51, "Bi": 1.89, "O": -1.2}, "mean_basin_volumes_Å3": {"Ag": 25.9, "Bi": 20.1, "O": 14.0}}, "structure": {"cell": {"a": 12.486, "b": 3.522, "c": 6.773, "beta": 97.21}, "sites": [["Ag", "2a", 0, 0, 0], ["Ag", "2d", 0, 0.5, 0.5], ["Bi", "4i", 0.246, 0, 0.7359], ["O", "4i", 0.1572, 0, 0.1377], ["O", "4i", 0.335, 0, 0.4868]], "relaxed_in": "r²SCAN", "starting_structure": "a calculated one from the Alexandria database"}, "ground_state": {"method": "r²SCAN", "program": "our DFT code", "energy_above_hull_meV_per_atom": 51, "magnetic_order": "none"}, "notes_on_the_results": {"notes": ["The remaining notes are on the crystal's structure and ground state.", "Another structure of this formula, one from the Materials Project in space group P2_1/m, lies 38 meV per atom below the crystal."]}, "run_times": {"this_property": ["Our DFT code, r²SCAN single point with Bader charges (8 atoms, 270 k-points): 28 s on 4 vCPUs (Intel Xeon)."]}}